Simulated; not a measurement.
{"property": "capture of carriers at a defect's level", "host": "SiGe, ordered as zinc blende (the real alloy is random)", "formula": "SiGe", "space_group": "F-43m", "defect": "P on a site of Ge next to a vacancy of Ge", "symbol": "P_Ge–v_Ge", "level": "(+1/0)", "method": "Every value is calculated by DFT, and not measured, in our plane-wave PAW DFT code. Each is under its method's name: the screened hybrid HSE06; DD-r²SCAN, which is r²SCAN with a share of 1/ε∞ = 0.081 of unscreened exact exchange; the middle-range hybrid HISS; or plain r²SCAN, whose gap is too narrow. The cell has 216 sites, on r²SCAN's lattice, with a shifted 2×2×2 k-mesh and smooth cutoffs centred on 360 eV (HSE06 and HISS) and 390 eV (DD-r²SCAN and r²SCAN). The defect's runs and the band edges take large frozen cores for Ge. Each charge's start came from a search of many sites, shapes and spins in r²SCAN and HSE06, on an earlier build. HSE06 relaxed those starts. To find two states that a downhill path joins, one charge's structure is then given the other charge and relaxed. Each method relaxed both states at those spins, and followed each along the line through the minima, with closed shells kept unpolarised. Lower electronic states were searched for at both minima's structures, and not at the other points. The points take a looser SCF tolerance than the default, which moved a test's energy by under 0.2 meV. Where the carrier leaves its orbital on the defect, the difference of the two curves is extended as a straight line. Levels have Kumagai and Oba's correction (Phys. Rev. B 89, 195205), and count from that method's own band edges. Cross-sections follow Alkauskas, Yan and Van de Walle (Phys. Rev. B 90, 075202), on each method's anharmonic curves. All take HSE06's electron–phonon coupling with the bands within 26 meV of the edge, uncorrected for the cell's charge, and a point charge's Sommerfeld factor at HSE06's harmonic mean mass. That analysis is by our own code. There is no spin–orbit coupling, dispersion term, vibrational entropy or narrowing of the gap by vibrations.", "lab_check": {"result": "This kind missed most of the marks that were set before it was compared with measurements. Only its levels passed. The figures are HSE06's, mostly for Si, Ge and GaN, and no gate oxide or silicon nitride was checked.", "levels": "Passed in HSE06 and DD-r²SCAN, and missed in the other two. 55 of 57 were found, and missed by 0.13 eV on average (10% of the gap), and by up to 0.67. DD-r²SCAN's missed by 0.13, HISS's by 0.18 and r²SCAN's by 0.28. Differences within a host missed by 0.14 eV, which is 90% of their mean size, though those over 0.2 eV had the right sign in 93% of pairs. The only three in oxides (Ga₂O₃ and ZnO) were all about 0.4 eV too shallow (34 to 71% of their depth). HSE06's gaps of GaN and AlN are 8% too narrow, and the other hybrids' 5 to 16% too wide. Oxides' gaps may be further off.", "relaxation_energies": "Missed. 20 were too large by 0.17 eV on average (53% of the measured mean), as an offset and not a factor, and the other hybrids' were larger still. In GaN about 0.07 eV of that comes from how the measured ones are defined. Changes within a host were good to 28%, and those over 0.1 eV had the right sign in 96% of pairs. Ten phonon energies were 37% too low, largely as they leave out the ions beyond the cell.", "light": "Missed. All 16 energies were too low, by 0.45 eV on average (17%; DD-r²SCAN's missed by 12% and HISS's by 11%) and by up to 1.3 in ZnO, though changes over 0.2 eV within a host all had the right sign. Ten widths in GaN were within 11% on average, but their order was unreliable.", "cross_sections": "Missed badly. 30 of 44 got a value. The 16 that release under three times their relaxation energy were off by a median factor of 10, and by up to 10⁵. The other 14 were off by a median factor of about 6,000, and by up to 10¹⁰ or more, nearly all too low, as were all 7 at attractive centres.", "barriers": "Missed. The cross-sections' own had a value for only 11, which missed by 0.02 eV on average, or as much as their size. Of the 16 classical barriers on the curves, 8 were under 0.1 eV, and the rest were 0.12 to 2.3 eV. So a high barrier or a small cross-section here doesn't show that the real capture is slow."}, "known_error": "A random sample, of 69 levels of 25 defects, was repeated in HSE06 in a cell about twice as large, at one k-point. In gaps over 2 eV the levels moved by 0.3% of the gap on average, the relaxation energies by 1.5% of their mean and the barriers by 5% of theirs. In narrower gaps those were 1.3%, 7% and 27%, the last mostly in a few cases. Cross-sections typically moved under twofold, but at worst by over 10⁵ (in Ge). By the later, fuller set of those repeats, about one in nine distances between the minima, and one in seven Huang–Rhys factors, moved by 10% or more. Searching 26 crossings in all coordinates changed their barriers by about 20% of their mean, and lowered 5 by over 0.1 eV. In a small cell, VASP's HSE06 repeated 172 sums of the two relaxation energies to 0.3% of their mean in the wider gaps, and to 0.5% in the narrower. In one more it ended in another electronic state, and was 55% higher. A barrier that rests on an extended curve is rough. Searching 61 defects again, with three times the random moves, found a lower state at 7 of their 183 stable charges (4%).", "definitions": "Q is the mass-weighted distance along the straight line from the higher charge's minimum (x = 0) to the lower's (x = 1). A charge's relaxation energy is its energy at the other's structure above its own minimum. Its phonon energy is from the cell's curvature along Q about that minimum, and its Huang–Rhys factor counts the phonons in its relaxation. A barrier on the curves is the least classical energy at which the two states meet, with the carrier at its band's edge. Tunnelling or a crossing off the line can make a real activation energy far lower, and a repulsive centre's field adds to it. Marcus's is (released − λ)²/4λ, for the mean relaxation energy λ, where the two are within twofold. A capture is inverted if it releases more than the final charge's relaxation energy. Light's energies are vertical ones, between the level and that band's edge. They're given where they lie in the gap and both charges keep the carrier on the defect, and don't show that it glows. A width is at half height, for a Gaussian. It takes one vibration along the line for all those in the cell, and so is narrower than they would give wherever soft and stiff ones both take part. A cross-section is for direct capture by many phonons alone, into one final structure, and is the coefficient over √(3kT/m), with the density-of-states mass. It leaves out capture through excited or hydrogen-like states, other vibrations, Auger capture and light, so a real one can be far larger. The carrier is taken to be in its band, though many oxides trap holes by themselves. A host's atom between the sites, with an empty site beside it, has sometimes just swung aside by about 1 Å, with its bonds whole. A small v is a vacancy.", "notes_with_values_in_HSE06_unless_they_name_another_method": ["Some of these results are doubtful; see the notes after them."], "band_gap_eV": {"HSE06": 1.09, "DD-r²SCAN": 1.1, "HISS": 1.35, "r²SCAN": 0.77}, "level_above_valence_band_eV": {"HSE06": 0.15, "DD-r²SCAN": 0.12, "HISS": 0.22, "r²SCAN": 0.02}, "distance_between_the_minima_u½Å": {"HSE06": 4.09, "DD-r²SCAN": 4.0, "HISS": 4.07, "r²SCAN": 3.84}, "longest_move_of_an_atom_Å": {"HSE06": 0.3, "DD-r²SCAN": 0.28, "HISS": 0.31, "r²SCAN": 0.26}, "states": [{"charge": 1, "net_spin_μB": 0, "structure_in_HSE06": "One P lies on a 4-fold site of Ge, with 4 Si at 2.33 to 2.36 Å. A 4-fold site of Ge is empty, 3.94 Å from the P.", "relaxation_energy_eV": {"HSE06": 0.15, "DD-r²SCAN": 0.14, "HISS": 0.16, "r²SCAN": 0.09}, "phonon_energy_meV": {"HSE06": 10, "DD-r²SCAN": 10, "HISS": 10, "r²SCAN": 9}, "Huang_Rhys_factor": {"HSE06": 15.0, "DD-r²SCAN": 14.0, "HISS": 17.0, "r²SCAN": 10.0}}, {"charge": 0, "net_spin_μB": 1, "structure_in_HSE06": "One P lies on a 4-fold site of Ge, with 4 Si at 2.33 to 2.36 Å. A 4-fold site of Ge is empty, 3.96 Å from the P.", "relaxation_energy_eV": {"HSE06": 0.18, "DD-r²SCAN": 0.15, "HISS": 0.24, "r²SCAN": 0.1}, "phonon_energy_meV": {"HSE06": 10, "DD-r²SCAN": 10, "HISS": 12, "r²SCAN": 8}, "Huang_Rhys_factor": {"HSE06": 18.0, "DD-r²SCAN": 16.0, "HISS": 20.0, "r²SCAN": 13.0}}], "electron_capture": {"reaction": "P_Ge–v_Ge(+1) + e⁻ → P_Ge–v_Ge(0)", "centre": "attractive", "energy_released_eV": {"HSE06": 0.94, "DD-r²SCAN": 0.98, "HISS": 1.13, "r²SCAN": 0.76}, "barrier_rests_on_an_extended_curve_in": "HSE06, HISS and r²SCAN", "barrier_on_the_curves_eV": {"HSE06": 1.77, "DD-r²SCAN": "not found, as too few points count", "HISS": 1.45, "r²SCAN": 2.44}, "Marcus's_barrier_eV": {"HSE06": 0.91, "DD-r²SCAN": 1.21, "HISS": 1.1, "r²SCAN": 1.09}, "emitted_light_eV": {"HSE06": 0.76, "DD-r²SCAN": 0.83, "HISS": 0.89, "r²SCAN": 0.65}, "its_width_at_0_K_eV": {"HSE06": 0.1, "DD-r²SCAN": 0.09, "HISS": 0.12, "r²SCAN": 0.07}, "absorbed_light_that_frees_the_carrier_eV": {"HSE06": 1.08, "HISS": 1.29}, "doubts_on_the_cross_section": "In HSE06 the capture releases over three times its relaxation energy, where one vibration gives far too little, and other routes usually take over. An attractive centre often captures much faster through its hydrogen-like states.", "direct_multiphonon_cross_section_at_300_K_cm²": {"HSE06": "under 1e-24", "HISS": "under 1e-24", "r²SCAN": "under 1e-24"}, "in_HSE06": {"coupling_eV_per_u½Å": 0.004, "coupling_taken_at": "P_Ge–v_Ge(0)", "Sommerfeld_factor_at_300_K": 6.7}}, "hole_capture": {"reaction": "P_Ge–v_Ge(0) + h⁺ → P_Ge–v_Ge(+1)", "centre": "neutral", "energy_released_eV": {"HSE06": 0.15, "DD-r²SCAN": 0.12, "HISS": 0.22, "r²SCAN": 0.02}, "barrier_rests_on_an_extended_curve_in": "HSE06", "barrier_on_the_curves_eV": {"HSE06": 0.0, "DD-r²SCAN": 0.0, "HISS": 0.02, "r²SCAN": 0.02}, "Marcus's_barrier_eV": {"HSE06": 0.0, "DD-r²SCAN": 0.0, "HISS": 0.0, "r²SCAN": 0.02}, "emitted_light_eV": {"HISS": 0.06}, "absorbed_light_that_frees_the_carrier_eV": {"HSE06": 0.33, "DD-r²SCAN": 0.27, "HISS": 0.46, "r²SCAN": 0.12}, "direct_multiphonon_cross_section_at_300_K_cm²": {"HSE06": 7.9e-14, "DD-r²SCAN": 6.2e-14, "HISS": 8.4e-14, "r²SCAN": 1.1e-14}, "its_range_among_the_hybrids_in_decades": 0.1, "in_HSE06": {"coupling_eV_per_u½Å": 0.017, "coupling_taken_at": "P_Ge–v_Ge(+1)", "Sommerfeld_factor_at_300_K": 1.0, "coefficient_at_300_K_cm³_per_s": 1.4e-06, "cross_section_cm²": {"150 K": 1.5e-13, "450 K": 5.4e-14}, "its_activation_energy_near_300_K_eV": -0.03}}, "agreement_between_methods": {"the_level_lies": {"in the gap's lower half": "HSE06, DD-r²SCAN, HISS and r²SCAN"}, "the_lower_barrier_on_the_curves_is": {"the hole's": "HSE06, HISS and r²SCAN"}, "the_electron's_capture_is": {"inverted": "HSE06, DD-r²SCAN, HISS and r²SCAN"}, "the_hole's_capture_is": {"inverted": "HSE06 and HISS", "not inverted": "DD-r²SCAN and r²SCAN"}, "range_of_λ_among_the_hybrids_as_percent_of_its_mean": 32}, "atoms_in_HSE06": {"orbital_that_takes_the_carrier": "By Löwdin's projections at x = 0.5 and one k-point, which can make like atoms differ, it has 29% on Si4 (mostly p) and 14% on Si3 (mostly p), and 16% on the half of the atoms that is furthest from the defect.", "bonds_and_near_distances_that_change_most_Å_from_+1_to_0": ["Si3–Si4 3.058 → 3.504", "Si3–Si1 3.526 → 3.288", "Si2–Si1 2.913 → 2.776", "Ge1–Si4 2.544 → 2.423", "Ge2–Si3 2.573 → 2.478", "Ge1–Si9 2.478 → 2.415", "Ge2–Si8 2.466 → 2.408", "Ge3–Si1 2.420 → 2.462", "Ge4–Si9 2.446 → 2.410"], "shortest_distances_between_a_vacancy's_neighbours_Å": ["Si–Si 2.91 → 2.78 (3.92 in the perfect crystal)", "Si–Si 3.06 → 3.50 (3.92 in the perfect crystal)", "Si–Si 3.53 → 3.29 (3.92 in the perfect crystal)", "Si–Si 3.53 → 3.47 (3.92 in the perfect crystal)", "Si–Si 3.57 → 3.57 (3.92 in the perfect crystal)", "Si–Si 3.62 → 3.58 (3.92 in the perfect crystal)"], "columns": "atom | place at x = 0, in Å from the defect's middle | move to x = 1, in Å | moments at x = 0 and 1, in μB", "nearest_atoms": ["P1 | 0.01 1.41 -1.37 | -0.06 -0.01 -0.05 | 0.00 0.01", "Si1 | 1.02 -2.83 0.36 | -0.10 0.12 0.06 | 0.00 0.04", "Si2 | -1.04 -2.85 2.43 | 0.04 0.03 -0.01 | 0.00 0.02", "Si3 | -1.02 0.04 0.25 | -0.04 -0.15 -0.18 | 0.00 0.06", "Si4 | 1.10 0.01 2.45 | 0.19 -0.10 0.22 | 0.00 0.38", "Si5 | 1.37 2.79 -0.08 | -0.04 -0.07 0.01 | 0.00 0.00", "Si6 | 1.33 0.01 -2.69 | -0.02 0.01 -0.01 | 0.00 0.00", "Si7 | -1.36 2.74 -2.75 | -0.01 0.01 -0.03 | 0.00 0.00", "Ge1 | 2.59 -1.39 3.96 | 0.14 -0.01 0.15 | 0.00 0.05", "Ge2 | -2.59 -1.35 -1.25 | -0.10 0.03 -0.11 | 0.00 0.03", "Ge3 | 2.71 -4.22 1.40 | -0.05 0.07 0.01 | 0.00 0.00", "Si8 | -4.08 -0.03 -2.70 | -0.07 0.00 -0.07 | 0.00 0.01", "Si9 | 4.06 -0.03 5.43 | 0.08 0.01 0.08 | 0.00 0.04", "Ge4 | 5.49 -1.41 6.86 | 0.05 -0.01 0.05 | 0.00 0.01"]}, "curves_in_HSE06": {"columns": "x | Q in u½Å | the cell's energy in eV above its own minimum, of P_Ge–v_Ge(+1) | of P_Ge–v_Ge(0). Brackets mark a point that the curve leaves out, as one charge's electrons are changing their state there or before it, and a dash one that wasn't obtained.", "points": ["-2.29 | -9.37 | 2.696 | –", "-1.89 | -7.72 | 1.481 | –", "-1.42 | -5.81 | 0.673 | –", "-0.91 | -3.73 | 0.222 | (0.585)", "0.00 | 0.00 | 0.000 | 0.182", "0.25 | 1.02 | 0.011 | 0.101", "0.50 | 2.04 | 0.041 | 0.045", "0.75 | 3.06 | 0.087 | 0.012", "1.00 | 4.09 | 0.146 | 0.000", "1.88 | 7.66 | (0.462) | 0.193", "2.48 | 10.14 | (0.915) | 0.649", "3.07 | 12.53 | – | 1.426", "3.67 | 14.99 | – | 2.620"]}, "host_crystal": {"primitive_cell_Å": ["2.7734 -2.7734 0.0000", "-2.7734 0.0000 -2.7734", "2.7734 2.7734 0.0000"], "supercell_matrix": [[3, 6, 3], [3, 0, 3], [3, 0, -3]], "nearest_image_Å": 16.6, "means_over_directions_in_HSE06": {"optical_permittivity": 12.37, "static_permittivity": 12.4}, "masses_of_one_band_and_valley_in_HSE06": {"electron": {"density_of_states": 0.33, "harmonic_mean": 0.26}, "hole": {"density_of_states": 0.46, "harmonic_mean": 0.16}}}, "notes_on_the_results": {"notes_with_values_in_HSE06_unless_they_name_another_method": ["The search for starts, in HSE06 or r²SCAN, met a state well under its own lowest P_Ge–v_Ge(+1), at this charge or another, in which the host had rearranged further or another defect had formed. That state wasn't taken as a start.", "This P_Ge–v_Ge(0) lies 0.32 eV above the lowest that was found at that charge, which is no longer the defect as it's named. The level between the two charges' lowest states is at -0.17 eV from the valence band's edge.", "The search for starts, in HSE06 or r²SCAN, met a state well under its own lowest P_Ge–v_Ge(0), at this charge or another, in which the host had rearranged further or another defect had formed. That state wasn't taken as a start."]}, "run_times": ["HSE06 relaxation and search for lower electronic states in our DFT code, 3 runs (215 atoms): 36 to 61 s each on one H100.", "HSE06 in our DFT code: both charges' relaxations, the points of both curves, and the searches for lower electronic states (215 atoms): 318 s on one H100.", "HSE06 relaxation of the perfect supercell, and band edges in the primitive cell, in our DFT code (216 atoms): 20 s on one H200.", "HSE06 electron–phonon couplings with the band edges in our DFT code (215 atoms): 287 s on one H100.", "DD-r²SCAN in our DFT code: both charges' relaxations, the points of both curves, and the searches for lower electronic states (215 atoms): 533 s on one H100.", "DD-r²SCAN relaxation of the perfect supercell, and band edges in the primitive cell, in our DFT code (216 atoms): 28 s on one H200.", "HISS in our DFT code: both charges' relaxations, the points of both curves, and the searches for lower electronic states (215 atoms): 369 s on one H100.", "HISS relaxation of the perfect supercell, and band edges in the primitive cell, in our DFT code (216 atoms): 24 s on one H200.", "r²SCAN in our DFT code: both charges' relaxations, the points of both curves, and the searches for lower electronic states (215 atoms): 3,330 s on 32 vCPUs (AMD EPYC 9755).", "r²SCAN relaxation of the perfect supercell, and band edges in the primitive cell, in our DFT code (216 atoms): 45 s on 32 vCPUs (AMD EPYC)."]}